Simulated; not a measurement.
{"formula": "Sr2MgSn2", "space_group": "C2/m", "property": "electric field gradients and quadrupole couplings", "method": {"name": "r²SCAN", "program": "dft", "known_error": "In our tests on 74 crystals, 83 quadrupole couplings of various elements lay typically 10% from the measured ones, and within 25% four times in five, though small ones can be far off."}, "notes": ["The gradients are for atoms at rest. Vzz is the tensor's principal value of largest size. A coupling is the size of eQVzz/h, for the isotope's tabulated quadrupole moment Q (Stone, IAEA, INDC(NDS)-0833, 2021). A site's number counts its element's sites in the structure's order.", "Spin–orbit coupling is left out, which can move the gradients at and beside Sn. In our tests it moved some heavy elements' by next to nothing, and Bi's in Bi₂Se₃ by over half."], "caution": "Some of these results are doubtful; see the notes after them.", "structure": {"cell": {"a": 12.314, "b": 5.018, "c": 11.842, "beta": 119.32}, "sites": [["Sr", "4i", 0.0026, 0, 0.1752], ["Sr", "4i", 0.1798, 0, 0.5997], ["Mg", "4i", 0.282, 0, 0.1331], ["Sn", "4i", 0.3619, 0, 0.9314], ["Sn", "4i", 0.4815, 0, 0.6175]], "relaxed_in": "r²SCAN", "starting_structure": "a calculated one from the Alexandria database"}, "values": {"sites": {"Sr1": {"Vzz_1e21_V_per_m2": 5.45, "asymmetry": 0.06, "isotope": "87Sr", "quadrupole_coupling_size_MHz": 40.2, "highest_NQR_line_MHz": 6.7}, "Sr2": {"Vzz_1e21_V_per_m2": -2.62, "asymmetry": 0.58, "isotope": "87Sr", "quadrupole_coupling_size_MHz": 19.3, "highest_NQR_line_MHz": 3.13}, "Mg": {"Vzz_1e21_V_per_m2": -0.49, "asymmetry": 0.57, "Vzz_axis": "at 59° to its shortest bond (to Sn)", "isotope": "25Mg", "quadrupole_coupling_size_MHz": 2.34, "highest_NQR_line_MHz": 0.663}, "Sn1": {"Vzz_1e21_V_per_m2": 19.5, "asymmetry": 0.25}, "Sn2": {"Vzz_1e21_V_per_m2": 19.2, "asymmetry": 0.69}}}, "ground_state": {"method": "r²SCAN", "program": "dft", "energy_above_hull_meV_per_atom": 37, "magnetic_order": "none"}, "notes_on_the_results": {"notes": ["At Sr1, Sr2, Sn1 and Sn2, a coarser mesh of k-points may change the gradient by up to a quarter, or by 0.04 × 10²¹ V/m² where it is small."]}, "run_times": {"this_property": ["r²SCAN single point with electric field gradients, 2 runs (10 atoms): 23 s (675 k-points) and 29 s (1,280 k-points) on 16 vCPUs (AMD EPYC)."]}}